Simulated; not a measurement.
{"formula": "Sr2AgZn3Si4", "space_group": "P-4m2", "property": "Bader charges", "method": {"name": "r²SCAN, with Bader's analysis of the density", "program": "our DFT code", "known_error": "In our tests on over 100 crystals, our DFT code's and VASP's mean charges of an element differed by 0.01 e in the median, and by about 0.3 e at most, in perchlorates, where our DFT code's match a calculation with all the electrons."}, "notes": ["Sites are numbered by element in the order of the structure's list, and are given only where an element's atoms differ by 0.05 e or more.", "A Bader charge is not an oxidation state: in a salt it's usually smaller, and in an alloy it also counts how the atoms share the space.", "Our own script averages the atoms' charges, and gives any maximum of the density on a bond between two like atoms of a non-metal or metalloid to those atoms.", "Electrons between the atoms, as in an electride, count as an atom's unless the density has a maximum there."], "values": {"mean_charges_e": {"Sr": 1.37, "Ag": -0.44, "Zn": -0.02, "Si": -0.56}, "charges_of_unlike_sites_e": {"Zn1": 0.14, "Zn2": -0.1, "Si1": -0.48, "Si2": -0.48, "Si3": -0.64}, "mean_basin_volumes_Å3": {"Sr": 18.1, "Ag": 20.7, "Zn": 16.3, "Si": 21.9}}, "structure": {"cell": {"a": 4.271, "c": 10.611}, "sites": [["Sr", "2g", 0, 0.5, 0.2512], ["Ag", "1a", 0, 0, 0], ["Zn", "1b", 0.5, 0.5, 0], ["Zn", "2g", 0, 0.5, 0.6331], ["Si", "1c", 0.5, 0.5, 0.5], ["Si", "1d", 0, 0, 0.5], ["Si", "2g", 0, 0.5, 0.8642]], "relaxed_in": "r²SCAN", "starting_structure": "a calculated one from the Alexandria database"}, "ground_state": {"method": "r²SCAN", "program": "our DFT code", "energy_above_hull_meV_per_atom": 70, "magnetic_order": "none"}, "run_times": {"this_property": ["Our DFT code, r²SCAN single point with Bader charges (10 atoms, 432 k-points): 33 s on 4 vCPUs (AMD EPYC)."]}}